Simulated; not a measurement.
{"formula": "ScMgZn2", "space_group": "Cmcm", "property": "plasma frequency and Fermi velocity", "method": {"name": "r²SCAN", "program": "The DFT code and BoltzTraP2 26.3.1", "known_error": "In our tests on 28 metals, its plasma frequencies missed the measured ones by 13% in the median and were mostly too high, most of all in the magnets Fe and FeSn, at 1.7 and 2.6 times the measured."}, "notes": ["BoltzTraP2 interpolated the bands from 1628 irreducible k-points. The sums over the Fermi surface are at 300 K, without spin–orbit coupling. The plasma frequency is Drude's, unscreened. All electrons are taken to have one mean free path λ, which isn't calculated. Correlations that make electrons heavier are left out."], "values": {"plasma_frequency_eV": 4.58, "rms_fermi_velocity_1e5_m_per_s": 5.46, "resistivity_times_mean_free_path_1e-16_ohm_m2": 13.9, "lowest_plasma_frequency_eV": 3.8, "highest_plasma_frequency_eV": 5.3, "resistivity_times_mean_free_path_along_best_axis_1e-16_ohm_m2": 10.6, "resistivity_times_mean_free_path_along_worst_axis_1e-16_ohm_m2": 18.4}, "structure": {"cell": {"a": 6.559, "b": 9.542, "c": 4.536}, "sites": [["Sc", "4c", 0, 0.1301, 0.25], ["Mg", "4c", 0, 0.6503, 0.25], ["Zn", "8g", 0.2731, 0.8966, 0.25]], "relaxed_in": "r²SCAN", "starting_structure": "a calculated one from the Open Quantum Materials Database"}, "ground_state": {"method": "r²SCAN", "program": "dft", "energy_above_hull_meV_per_atom": 50, "magnetic_order": "none"}, "notes_on_the_results": {"notes": ["The plasma frequency is 5.30 eV along c, 4.52 along b and 3.80 along a, with a root mean square of 4.58. On their own k-mesh, these sums have 0.48 states per eV and atom at the Fermi level.", "The resistivity times λ is 10.6 × 10⁻¹⁶ Ω m² along c, 15.0 along b and 18.4 along a, with a harmonic mean of 13.9.", "The remaining notes are on the crystal's structure and ground state.", "The crystal lies 50 meV per atom above another structure of this formula, one from the Materials Project in space group Fm-3m."]}, "run_times": {"this_property": ["r²SCAN single point with band energies (8 atoms, 288 k-points, bands at 96 k-points): 19 s on 4 vCPUs (Intel Xeon).", "r²SCAN single point with band energies, 6 runs (8 atoms, 288 k-points): from 5 s (bands at 622 k-points) to 21 s (bands at 320 k-points) on 16 vCPUs, summing to 69 s.", "BoltzTraP2, band interpolation and Boltzmann transport, 4 runs (8 atoms, 6 bands): from 4 s (96 irreducible k-points) to 16 s (1,628 irreducible k-points) on 4 vCPUs (AMD EPYC), summing to 31 s.", "Together these used 22 vCPU-minutes."]}}